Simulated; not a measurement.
{"formula": "Li4Ga3Si3O12Br", "space_group": "P-43n", "property": "surface energy and band edges", "of": {"face": "(1 1 0)", "terminations": ["Li2Br, with O at 0.11 Å beneath it as cut", "O, with GaSiO at 1.41 Å beneath it as cut"]}, "method": {"name": "r²SCAN on a slab, with HSE06 for the band edges that are marked so", "program": "dft", "known_error": "We haven't tested such a face's values against measurement."}, "notes": ["The cut parts groups that share a corner in the crystal, and leaves the bridging O on only one of them. Such a face may bond again in a way that wasn't found, and lie much lower.", "The cut breaks 5.8 Li–O (1.99 Å), 3.9 Ga–O (1.83 Å) and 1.9 Li–Br (2.64 Å) bonds per nm², for the two new faces together.", "The slab's two sides differ, so its energy and stress are their means, and any pair of numbers is in the order of the terminations.", "The slab is bare and stoichiometric. A learned potential (PET-OMat) chose its cut and starting positions, from which r²SCAN relaxed it, with its middle held. A reconstruction may have been missed.", "The remaining notes are on the crystal's structure and ground state.", "The gap in r²SCAN is typically 20 to 30% too narrow, by our tests."], "caution": "Some of these results are doubtful; see the notes after them.", "structure": {"cell": {"a": 8.551}, "sites": [["Li", "8e", 0.1785, 0.1785, 0.1785], ["Ga", "6c", 0.25, 0.5, 0], ["Si", "6d", 0.25, 0, 0.5], ["O", "24i", 0.0967, 0.3725, 0.6464], ["Br", "2a", 0, 0, 0]], "relaxed_in": "r²SCAN", "starting_structure": "a calculated one from the Materials Project", "slab": {"atoms": 138, "thickness_A": 18.1, "surface_cell": {"a": 8.55, "b": 12.09, "gamma": 90.0}}}, "values": {"mean_surface_energy_J_per_m2": 1.2, "ionisation_energy_eV": null, "electron_affinity_eV": null, "mean_tensile_surface_stress_averaged_over_directions_N_per_m": -0.6, "outer_atoms_move_out_from_slab_middle_A": [{"Li": {"least": -1.05, "greatest": -0.14}, "Br": -0.02}, {"O": -0.42}]}, "ground_state": {"method": "r²SCAN", "program": "dft", "energy_above_hull_meV_per_atom": 0, "magnetic_order": "none"}, "notes_on_the_results": {"notes": ["Once relaxed, the slab seems to have an electric field inside, which tilts its levels from one face to the other. So its levels are unreliable, and aren't given as values.", "Relaxing moves O atoms by up to 1.7 Å, so the values are of a face that has rearranged, and may no longer end as it was cut.", "The slab has a gap of at most 0.2 eV, because its faces have states of their own or charge passes between them. Moments or a larger reconstruction could widen the gap and lower the energy.", "Another cut of this face gives 1.03 J/m²."]}, "run_times": {"this_property": ["The learned potential PET-OMat, first guess at the structure, which DFT may not use (46 atoms): 10 s on 4 vCPUs (AMD EPYC).", "The learned potential PET-OMat, screening and relaxations of candidate slabs, 8 runs: from 7 s (at most 128 atoms) to 7.9 min (at most 200 atoms, 6 faces) on 16 vCPUs, summing to 28 min.", "r²SCAN single point, 22 runs: from 20 s (46 atoms, 72 k-points) to 22 min (230 atoms, 21 k-points, cell with vacuum) on 16 vCPUs, summing to 88 min.", "r²SCAN single point, 4 runs (46 atoms): from 36 s (24 k-points) to 84 s (28 k-points) on 4 vCPUs (Intel Xeon), summing to 4.0 min.", "r²SCAN relaxation in a fixed cell, 7 runs (cell with vacuum): from 39 s (92 atoms, 4 k-points, 7 steps) to 10 min (230 atoms, 4 k-points, 8 steps) on 16 vCPUs, summing to 25 min.", "r²SCAN single point with band energies, 3 runs (cell with vacuum): from 3.5 min (230 atoms, 4 k-points, bands at 12 k-points) to 4.4 min (138 atoms, 6 k-points, bands at 17 k-points) on 16 vCPUs, summing to 12 min.", "r²SCAN single point with band energies (46 atoms, 3×3×3 k-mesh, bands at 1 k-point): 25 s on 4 vCPUs (Intel Xeon).", "HSE06 single point with band energies (46 atoms, 3×3×3 k-mesh, bands at 1 k-point): 30 s on 32 vCPUs (Intel Xeon).", "HSE06 single point, 3 runs (cell with vacuum): from 2.6 min (92 atoms, 2 k-points) to 9.2 min (92 atoms, 6 k-points) on 16 vCPUs (Intel Xeon), summing to 15 min.", "Together these used 45 vCPU-hours.", "These runs were for 6 cuts of its faces together."]}}